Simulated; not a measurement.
{"material": "amorphous SiO₂/largely crystalline HfO₂ with an oxide layer of Tb, at 10.9×10¹⁴ cations/cm²", "family": "thinner and thicker dipole layers between amorphous silica and largely crystalline hafnia", "design": {"dopant": "Tb", "codopant": null, "share": 50, "cations": 12}, "added_cations_1e14_per_cm2": {"Tb": 10.88}, "method": "Learned potentials made this structure. NEP89 quenched the two films, and PET-MAD relaxed them, and then, with every mass set to 25 u, melted the middle of the stack at 5000 K, held it at 3200 K for 4.5 ps, cooled it to 1400 K in 9 ps and then to 100 K, and relaxed it. r²SCAN in our DFT code at 500 eV (PAW, Γ point, dipole correction) then relaxed it for up to 12 steps, towards 0.12 eV/Å. Atoms tagged 0 stayed where the potentials put them, and those tagged 2 moved as one body. The undoped stacks' and crystalline oxides' values were calculated beforehand in our DFT code, with the same PAW files. A threshold shift is the vacuum step of a blank, which is the same stack with a layer of HfO₂, less this stack's. The learned potential is poor for open 4f shells, so it melted Y in place of Tb, and only the DFT relaxation tells the two apart. There Tb is trivalent, with its 4f electrons held in the core, so their levels are left out of the gap. The blank's layer has as many cations as this one. What HSE06 adds to the blank is taken from a blank with eight. No cell was tested for whether bonds still join the silica to the hafnia.", "check_against_measurements": "At this dose the method failed its check. With La, Al and Y, mean shifts from the blank were 0.37 V off, where predicting no shift gives 0.29, though the three came out in the measured order. From the stack with no layer, which wasn't the check's zero, they were 0.20 V off. The measured values were interpolated or scaled from other doses, and the other elements and quantities are unchecked at this one. No measured shift was compared for Tb.", "limits": "There is no silicon channel, gate metal or fixed charge, and the layer was put at the interface by hand. The potentials have no explicit long-range electrostatics. PET-MAD's energies favour large dipoles more than r²SCAN's do, so it probably exaggerates differences between layers. The slab's free faces can set its gap. The melt's height is fixed by an assumed volume for each oxide, which the added thickness mostly repeats.", "note": "This is one small glass. Its step scatters from glass to glass by 0.6 to 1.2 V, depending on the layer, so only the mean of many is a prediction. A state's shares are as our DFT code divides it among the atoms, and another division would give other shares.", "caution": "Some of these results are doubtful; see the notes after them.", "zero_of_the_shifts": "The blank only adds HfO₂ to HfO₂, which should shift nothing, yet its vacuum step lies 0.41 ± 0.05 V from that of the stack with no layer, for an unknown cause. So the zero of these shifts is unsure by about that much, and those from the blank were mostly more negative than the measured ones.", "threshold_shift_of_all_cells_V": {"mean": -0.633, "standard_error": 0.089, "cells": 128, "mean_from_the_stack_with_no_layer": -0.223}, "r2SCAN": {"vacuum_step_hafnia_less_silica_eV": -1.312, "slab_gap_eV": 3.891, "highest_filled_state_shares": {"O": 0.94, "Si": 0.0, "Hf": 0.01, "Tb": 0.05}, "lowest_empty_state_shares": {"O": 0.39, "Si": 0.0, "Hf": 0.61, "Tb": 0.0}, "threshold_shift_V": -0.566, "largest_force_left_eV_per_angstrom": 0.098, "dopants": {"Tb": {"effective_coordination_number": 5.56, "oxygen_bond_angstrom": 2.29, "share_of_its_oxygens_on_Si": 0.37, "share_of_its_oxygens_on_Hf": 0.46}}, "Si_O_Si_bridges": 43, "oxygens_on_one_Si": 10, "O_O_bonds": 0}, "structure_from_the_learned_potentials": {"cell_angstrom": [10.5, 10.5, 31.0], "elements": "O O O O O O Si O O O O Si O Si O O O O O O Si Si O O O Si O O Si Si O O Si O O O Si Si O O O Si O Si O Si O O O O O Si Si Si O O Si Si O Si O Si O Si O O O Si O O O Si O O O Hf O O O Hf Hf Hf O O O Hf Hf O O O O O O O O O O O Hf O O Hf O Hf O Hf O O Hf Hf O O Hf O O Hf Hf Hf O O O O O Hf Hf Hf O O O O O O Hf O O O Hf Hf O O Hf Hf O O O O Tb Tb O Tb O O Tb O O Tb O O Tb O O O Tb O Tb O O Tb Tb O Tb O O Tb", "tags": "100011010110110101000100011010111101001101001011100110001101101100100010121122221211212212122221111112212112212121122112222121111212211211122212111111111111111111111111111111", "positions_angstrom": [[0.104, 8.138, 12.85], [0.661, 9.747, 8.332], [6.392, 0.08, 6.068], [7.056, 6.276, 7.957], [9.447, 1.7, 11.983], [6.64, 4.358, 9.9], [3.548, 4.322, 8.579], [1.329, 2.395, 12.71], [1.014, 5.761, 5.709], [6.76, 8.041, 10.905], [6.594, 5.039, 15.901], [2.032, 4.522, 6.008], [4.492, 6.352, 12.043], [7.531, 8.966, 9.874], [0.21, 8.219, 6.214], [8.649, 2.107, 9.604], [8.786, 9.761, 7.057], [3.56, 5.386, 9.763], [6.623, 9.384, 8.482], [3.448, 2.837, 9.227], [7.683, 5.137, 8.888], [3.431, 8.438, 14.621], [4.848, 4.446, 7.61], [6.923, 8.059, 6.132], [3.56, 4.6, 5.356], [9.856, 6.863, 9.518], [4.623, 3.766, 11.563], [0.083, 6.417, 8.121], [1.513, 10.35, 9.631], [8.781, 2.547, 8.082], [7.856, 10.386, 10.678], [2.228, 5.012, 11.984], [1.363, 9.118, 12.568], [1.526, 9.378, 10.942], [0.452, 0.403, 5.954], [0.236, 3.804, 10.8], [10.4, 6.648, 6.511], [6.131, 1.59, 6.635], [0.547, 6.533, 10.575], [0.002, 6.633, 15.051], [1.228, 3.154, 5.559], [0.693, 5.209, 11.518], [7.602, 1.926, 7.194], [0.953, 1.858, 6.52], [8.292, 7.128, 13.76], [5.069, 4.354, 6.003], [8.705, 5.803, 9.937], [9.039, 8.292, 9.506], [6.875, 2.257, 11.563], [2.431, 1.623, 7.13], [10.278, 2.245, 7.575], [0.439, 2.293, 11.37], [8.145, 1.429, 10.957], [3.51, 1.493, 8.322], [5.62, 2.829, 5.683], [5.017, 1.381, 7.788], [0.787, 7.398, 16.263], [6.259, 3.798, 11.397], [8.871, 6.285, 6.024], [3.726, 5.168, 11.372], [0.894, 1.266, 10.196], [7.275, 6.494, 6.366], [6.835, 4.638, 12.66], [9.841, 6.889, 13.551], [2.263, 4.556, 7.62], [8.531, 4.134, 7.95], [2.741, 8.425, 13.146], [10.399, 9.663, 6.887], [6.222, 5.468, 5.611], [3.064, 0.186, 9.131], [1.186, 10.453, 13.449], [7.186, 9.444, 6.947], [8.141, 10.445, 18.344], [4.034, 10.292, 25.631], [4.069, 6.75, 21.907], [9.184, 7.904, 21.516], [9.271, 2.645, 23.63], [7.531, 7.852, 25.586], [7.536, 10.294, 25.634], [5.782, 3.893, 25.214], [5.716, 2.855, 21.473], [7.533, 1.234, 24.109], [9.632, 9.569, 20.476], [7.513, 1.477, 21.973], [4.032, 2.599, 25.581], [8.384, 9.316, 16.762], [4.037, 6.479, 24.108], [9.284, 0.115, 23.82], [9.155, 1.742, 19.916], [4.031, 5.042, 25.639], [1.97, 9.632, 20.351], [2.277, 2.639, 23.628], [0.537, 5.039, 25.643], [9.279, 7.893, 23.628], [5.786, 0.116, 23.816], [3.595, 10.448, 18.097], [7.667, 4.004, 21.486], [5.791, 1.519, 19.949], [2.328, 3.023, 21.445], [7.516, 6.696, 21.998], [0.507, 1.462, 21.936], [5.786, 9.144, 25.206], [5.78, 2.642, 23.626], [4.071, 5.597, 20.001], [7.532, 5.044, 25.643], [0.506, 0.467, 20.095], [6.437, 9.343, 16.373], [0.527, 2.597, 25.584], [9.281, 3.894, 25.218], [5.776, 8.167, 21.488], [5.785, 5.363, 23.824], [4.03, 1.53, 21.906], [7.534, 6.482, 24.114], [0.557, 7.125, 21.938], [5.698, 4.226, 19.912], [2.287, 9.141, 25.206], [0.538, 6.476, 24.111], [7.492, 0.176, 20.285], [2.432, 6.855, 19.878], [2.293, 7.888, 23.622], [7.526, 2.6, 25.586], [4.041, 7.85, 25.579], [9.285, 5.366, 23.831], [2.408, 8.014, 21.496], [4.033, 1.23, 24.106], [9.306, 2.843, 21.581], [0.016, 3.789, 17.903], [7.514, 9.214, 21.71], [8.092, 7.293, 16.981], [0.542, 7.847, 25.578], [5.891, 6.82, 19.992], [2.285, 5.361, 23.821], [9.284, 9.145, 25.211], [2.34, 1.687, 19.94], [0.59, 0.903, 18.118], [0.535, 10.288, 25.637], [7.431, 5.496, 20.146], [4.024, 0.189, 20.116], [0.43, 4.004, 21.258], [2.282, 0.113, 23.817], [0.533, 1.229, 24.111], [2.283, 3.892, 25.214], [9.044, 3.297, 15.322], [5.786, 7.891, 23.622], [7.902, 4.555, 18.42], [4.612, 5.806, 17.989], [6.367, 6.956, 12.702], [10.277, 1.645, 14.365], [4.067, 2.6, 17.255], [5.202, 0.754, 16.517], [4.001, 4.093, 21.668], [0.079, 8.796, 16.669], [0.655, 5.518, 19.485], [2.521, 4.236, 19.576], [5.79, 9.555, 19.899], [8.986, 2.026, 17.539], [4.805, 7.613, 14.687], [2.304, 7.908, 15.788], [1.849, 10.187, 16.745], [3.564, 10.022, 15.116], [5.054, 1.944, 14.542], [4.055, 9.285, 21.654], [5.73, 3.869, 17.719], [6.871, 2.205, 16.748], [2.03, 2.746, 17.908], [9.189, 6.549, 19.997], [10.226, 5.495, 12.789], [5.895, 7.084, 16.627], [3.034, 1.46, 13.919], [0.641, 6.333, 17.431], [9.069, 5.253, 16.661], [1.666, 1.678, 15.627], [9.153, 0.451, 15.773], [6.86, 3.314, 14.654]]}, "structure_after_r2SCAN": {"cell_angstrom": [10.5, 10.5, 31.0], "elements": "O O O O O O Si O O O O Si O Si O O O O O O Si Si O O O Si O O Si Si O O Si O O O Si Si O O O Si O Si O Si O O O O O Si Si Si O O Si Si O Si O Si O Si O O O Si O O O Si O O O Hf O O O Hf Hf Hf O O O Hf Hf O O O O O O O O O O O Hf O O Hf O Hf O Hf O O Hf Hf O O Hf O O Hf Hf Hf O O O O O Hf Hf Hf O O O O O O Hf O O O Hf Hf O O Hf Hf O O O O Tb Tb O Tb O O Tb O O Tb O O Tb O O O Tb O Tb O O Tb Tb O Tb O O Tb", "tags": "100011010110110101000100011010111101001101001011100110001101101100100010121122221211212212122221111112212112212121122112222121111212211211122212111111111111111111111111111111", "positions_angstrom": [[0.158, 8.183, 12.719], [0.661, 9.747, 8.332], [6.392, 0.08, 6.068], [7.056, 6.276, 7.957], [9.533, 1.748, 11.911], [6.62, 4.333, 9.846], [3.548, 4.322, 8.579], [1.497, 2.378, 12.458], [1.014, 5.761, 5.709], [6.778, 8.063, 10.885], [6.8, 5.127, 15.674], [2.032, 4.522, 6.008], [4.56, 6.301, 12.028], [7.545, 8.985, 9.861], [0.21, 8.219, 6.214], [8.655, 2.111, 9.591], [8.786, 9.761, 7.057], [3.586, 5.386, 9.754], [6.623, 9.384, 8.482], [3.448, 2.837, 9.227], [7.683, 5.137, 8.888], [3.617, 8.484, 14.403], [4.848, 4.446, 7.61], [6.923, 8.059, 6.132], [3.56, 4.6, 5.356], [9.852, 6.874, 9.504], [4.64, 3.725, 11.547], [0.083, 6.417, 8.121], [1.518, 10.358, 9.584], [8.781, 2.547, 8.082], [7.905, 10.391, 10.68], [2.251, 5.034, 11.952], [1.452, 9.128, 12.492], [1.553, 9.408, 10.884], [0.452, 0.403, 5.954], [0.289, 3.845, 10.67], [10.4, 6.648, 6.511], [6.131, 1.59, 6.635], [0.581, 6.572, 10.522], [0.249, 6.68, 14.854], [1.228, 3.154, 5.559], [0.736, 5.231, 11.43], [7.602, 1.926, 7.194], [0.953, 1.858, 6.52], [8.415, 7.153, 13.741], [5.069, 4.354, 6.003], [8.704, 5.811, 9.937], [9.038, 8.298, 9.477], [6.926, 2.267, 11.559], [2.431, 1.623, 7.13], [10.278, 2.245, 7.575], [0.5, 2.328, 11.209], [8.191, 1.436, 10.95], [3.51, 1.493, 8.322], [5.62, 2.829, 5.683], [5.017, 1.381, 7.788], [1.023, 7.486, 16.04], [6.277, 3.791, 11.347], [8.871, 6.285, 6.024], [3.759, 5.15, 11.358], [0.867, 1.285, 10.041], [7.275, 6.494, 6.366], [6.903, 4.68, 12.535], [9.947, 6.921, 13.437], [2.263, 4.556, 7.62], [8.531, 4.134, 7.95], [2.832, 8.384, 12.983], [10.399, 9.663, 6.887], [6.222, 5.468, 5.611], [3.064, 0.186, 9.131], [1.344, 10.443, 13.404], [7.186, 9.444, 6.947], [8.353, 10.554, 18.072], [4.253, 10.515, 25.298], [4.307, 6.951, 21.578], [9.401, 8.088, 21.186], [9.489, 2.868, 23.297], [7.749, 8.075, 25.253], [7.755, 10.517, 25.301], [6.0, 4.116, 24.881], [5.945, 3.043, 21.16], [7.752, 1.457, 23.776], [9.87, 9.751, 20.193], [7.723, 1.683, 21.652], [4.251, 2.822, 25.248], [8.605, 9.398, 16.519], [4.255, 6.702, 23.775], [9.502, 0.338, 23.487], [9.374, 1.893, 19.617], [4.25, 5.265, 25.306], [2.177, 9.804, 20.03], [2.495, 2.862, 23.296], [0.756, 5.262, 25.311], [9.497, 8.116, 23.295], [6.004, 0.339, 23.484], [3.797, 10.553, 17.801], [7.911, 4.207, 21.173], [6.011, 1.736, 19.602], [2.561, 3.202, 21.129], [7.708, 6.898, 21.664], [0.728, 1.65, 21.621], [6.005, 9.367, 24.873], [5.998, 2.865, 23.293], [4.283, 5.772, 19.7], [7.75, 5.266, 25.31], [0.73, 0.649, 19.794], [6.692, 9.417, 16.058], [0.746, 2.82, 25.251], [9.499, 4.116, 24.885], [5.997, 8.352, 21.138], [6.004, 5.586, 23.491], [4.254, 1.723, 21.575], [7.752, 6.705, 23.781], [0.777, 7.291, 21.599], [5.918, 4.434, 19.66], [2.506, 9.364, 24.874], [0.756, 6.699, 23.778], [7.712, 0.36, 19.982], [2.668, 7.042, 19.559], [2.511, 8.111, 23.289], [7.745, 2.823, 25.254], [4.259, 8.072, 25.246], [9.504, 5.59, 23.499], [2.627, 8.203, 21.164], [4.252, 1.453, 23.773], [9.526, 3.031, 21.258], [0.227, 3.939, 17.672], [7.734, 9.399, 21.384], [8.318, 7.387, 16.81], [0.761, 8.07, 25.245], [6.12, 7.028, 19.606], [2.504, 5.584, 23.488], [9.503, 9.368, 24.879], [2.559, 1.852, 19.624], [0.804, 1.054, 17.815], [0.754, 10.511, 25.304], [7.648, 5.687, 19.826], [4.236, 0.37, 19.795], [0.655, 4.175, 20.98], [2.5, 0.336, 23.485], [0.751, 1.452, 23.778], [2.502, 4.115, 24.881], [9.27, 3.378, 15.154], [6.005, 8.114, 23.289], [8.118, 4.634, 18.173], [4.783, 5.884, 17.703], [6.444, 6.96, 12.689], [10.497, 1.754, 14.182], [4.29, 2.684, 16.959], [5.422, 0.813, 16.242], [4.216, 4.28, 21.39], [0.295, 8.88, 16.403], [0.88, 5.694, 19.256], [2.756, 4.393, 19.295], [6.01, 9.757, 19.582], [9.198, 2.16, 17.282], [4.998, 7.672, 14.48], [2.546, 7.984, 15.607], [2.045, 10.31, 16.443], [3.791, 10.077, 14.818], [5.282, 1.985, 14.302], [4.272, 9.471, 21.313], [5.935, 3.936, 17.489], [7.079, 2.277, 16.496], [2.248, 2.903, 17.594], [9.392, 6.739, 19.677], [10.24, 5.502, 12.679], [6.129, 7.162, 16.434], [3.275, 1.517, 13.628], [0.898, 6.438, 17.208], [9.307, 5.352, 16.435], [1.94, 1.814, 15.354], [9.38, 0.524, 15.537], [7.089, 3.352, 14.457]]}, "notes_on_the_results": {"known_limit": "Where our DFT code holds a lanthanide's 4f shell in the core, it uses pslibrary's PAW files with an added f projector. That projector was set by agreement with VASP, so a repeat in VASP isn't wholly independent. "}, "run_times": ["melt and quench of 2 cells with the learned potential PET-MAD, 64 runs (174 atoms): 2,714 to 5,619 s each on 4 vCPUs (AMD EPYC, Intel Xeon).", "r²SCAN relaxation in our DFT code, 128 runs (174 atoms): 144 to 793 s each on 16 vCPUs (AMD EPYC, Intel Xeon).", "HSE06 single point in our DFT code, 4 runs (174 atoms): 538 to 1,112 s each on 16 vCPUs (AMD EPYC, Intel Xeon)."]}